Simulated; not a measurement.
{"formula": "AlPO4", "space_group": "C2/c", "property": "electric field gradients and quadrupole couplings", "method": {"name": "r²SCAN", "program": "dft", "known_error": "In our tests on 74 crystals, 83 quadrupole couplings of various elements lay typically 10% from the measured ones, and within 25% four times in five, though small ones can be far off."}, "notes": ["The gradients are for atoms at rest. Vzz is the tensor's principal value of largest size. A coupling is the size of eQVzz/h, for the isotope's tabulated quadrupole moment Q (Stone, IAEA, INDC(NDS)-0833, 2021). A site's number counts its element's sites in the structure's order.", "The remaining notes are on the crystal's structure and ground state.", "A real form can lie above another if it is made at high pressure or temperature. DFT can also misrank two forms, as r²SCAN puts rutile above anatase, and hcp Co above bcc.", "The gap in r²SCAN is typically 20 to 30% too narrow, by our tests."], "caution": "Some of these results are doubtful; see the notes after them.", "values": {"sites": {"Al1": {"Vzz_1e21_V_per_m2": 0.9, "asymmetry": 0.79, "Vzz_axis": "at 66° to its shortest bond (to O)", "isotope": "27Al", "quadrupole_coupling_size_MHz": 3.2, "highest_NQR_line_MHz": 0.875}, "Al2": {"Vzz_1e21_V_per_m2": -0.84, "asymmetry": 1.0, "isotope": "27Al", "quadrupole_coupling_size_MHz": 2.98, "highest_NQR_line_MHz": 0.79}, "Al3": {"Vzz_1e21_V_per_m2": 0.9, "asymmetry": 0.94, "Vzz_axis": "at 67° to its shortest bond (to O)", "isotope": "27Al", "quadrupole_coupling_size_MHz": 3.17, "highest_NQR_line_MHz": 0.848}, "P1": {"Vzz_1e21_V_per_m2": -0.92, "asymmetry": 0.88}, "P2": {"Vzz_1e21_V_per_m2": -0.91, "asymmetry": 0.85}, "P3": {"Vzz_1e21_V_per_m2": -0.97, "asymmetry": 0.73}, "O1": {"Vzz_1e21_V_per_m2": 10.8, "asymmetry": 0.1, "isotope": "17O", "quadrupole_coupling_size_MHz": 6.7, "highest_NQR_line_MHz": 2.01}, "O2": {"Vzz_1e21_V_per_m2": 10.5, "asymmetry": 0.09, "isotope": "17O", "quadrupole_coupling_size_MHz": 6.49, "highest_NQR_line_MHz": 1.94}, "O3": {"Vzz_1e21_V_per_m2": 10.5, "asymmetry": 0.12, "isotope": "17O", "quadrupole_coupling_size_MHz": 6.52, "highest_NQR_line_MHz": 1.95}, "O4": {"Vzz_1e21_V_per_m2": 10.5, "asymmetry": 0.09, "isotope": "17O", "quadrupole_coupling_size_MHz": 6.53, "highest_NQR_line_MHz": 1.95}, "O5": {"Vzz_1e21_V_per_m2": 10.8, "asymmetry": 0.08, "isotope": "17O", "quadrupole_coupling_size_MHz": 6.7, "highest_NQR_line_MHz": 2.01}, "O6": {"Vzz_1e21_V_per_m2": 10.6, "asymmetry": 0.06, "isotope": "17O", "quadrupole_coupling_size_MHz": 6.55, "highest_NQR_line_MHz": 1.96}, "O7": {"Vzz_1e21_V_per_m2": 10.5, "asymmetry": 0.06, "isotope": "17O", "quadrupole_coupling_size_MHz": 6.48, "highest_NQR_line_MHz": 1.94}, "O8": {"Vzz_1e21_V_per_m2": 10.8, "asymmetry": 0.09, "isotope": "17O", "quadrupole_coupling_size_MHz": 6.7, "highest_NQR_line_MHz": 2.01}, "O9": {"Vzz_1e21_V_per_m2": 10.7, "asymmetry": 0.13, "isotope": "17O", "quadrupole_coupling_size_MHz": 6.63, "highest_NQR_line_MHz": 1.98}, "O10": {"Vzz_1e21_V_per_m2": 10.8, "asymmetry": 0.1, "isotope": "17O", "quadrupole_coupling_size_MHz": 6.68, "highest_NQR_line_MHz": 2.0}, "O11": {"Vzz_1e21_V_per_m2": 10.6, "asymmetry": 0.12, "isotope": "17O", "quadrupole_coupling_size_MHz": 6.59, "highest_NQR_line_MHz": 1.97}, "O12": {"Vzz_1e21_V_per_m2": 10.6, "asymmetry": 0.1, "isotope": "17O", "quadrupole_coupling_size_MHz": 6.55, "highest_NQR_line_MHz": 1.96}}}, "structure": {"cell": {"a": 13.803, "b": 12.787, "c": 18.654, "beta": 90.06}, "sites": [["Al", "8f", 0.1115, 0.0385, 0.3342], ["Al", "8f", 0.1163, 0.227, 0.0613], ["Al", "8f", 0.229, 0.0953, 0.5507], ["P", "8f", 0.1121, 0.2303, 0.438], ["P", "8f", 0.1163, 0.034, 0.1657], ["P", "8f", 0.2293, 0.097, 0.9456], ["O", "8f", 0.0054, 0.258, 0.4456], ["O", "8f", 0.0098, 0.0034, 0.1567], ["O", "8f", 0.1281, 0.162, 0.3717], ["O", "8f", 0.1347, 0.1411, 0.1321], ["O", "8f", 0.1433, 0.0399, 0.2447], ["O", "8f", 0.1447, 0.1721, 0.5055], ["O", "8f", 0.1551, 0.1679, 0.9823], ["O", "8f", 0.1693, 0.3312, 0.4291], ["O", "8f", 0.1788, 0.049, 0.6298], ["O", "8f", 0.1836, 0.0514, 0.8782], ["O", "8f", 0.1817, 0.3405, 0.0762], ["O", "8f", 0.239, 0.4903, 0.0035]], "relaxed_in": "r²SCAN", "starting_structure": "a measured one from the Crystallography Open Database"}, "ground_state": {"method": "r²SCAN", "program": "dft", "energy_above_hull_meV_per_atom": 23, "magnetic_order": "none"}, "notes_on_the_results": {"notes": ["By Löwdin's projections, Al1's p orbital along the axis of Vzz holds 0.34 electrons, and the two across it 0.36 each on average; Al2's p orbital along the axis of Vzz holds 0.36 electrons, and the two across it 0.35 each on average; Al3's p orbital along the axis of Vzz holds 0.34 electrons, and the two across it 0.36 each on average. These counts move charge from anions to cations, so they compare only between sites with like neighbours, and to about 0.03 electron. In our tests an imbalance of under 0.2 electron followed the gradient poorly.", "Where the asymmetry is near 1, Vzz's sign and axis say little.", "The remaining notes are on the crystal's structure and ground state.", "The crystal lies 23 meV per atom above another structure of this formula, a measured one (COD 9010367) in space group P3_121."]}, "run_times": {"this_property": ["r²SCAN single point with electric field gradients (72 atoms, 30 k-points): 33 s on 16 vCPUs (Intel Xeon).", "r²SCAN single point (72 atoms, 30 k-points): 81 s on 16 vCPUs (Intel Xeon).", "Together these used 30 vCPU-minutes."]}}